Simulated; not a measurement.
{"property": "how strain changes a hop's barrier", "host": "bcc Mo", "formula": "Mo", "defect": "Ag on a site of Mo paired with a vacancy of Mo", "symbol": "Ag_Mo–v_Mo", "method": "Plane-wave PAW DFT, in a supercell of 128 sites with 4×4×4 k-points, Methfessel–Paxton smearing of 0.2 eV and the defect's own symmetry, at 0 K and without vibrations, dispersion or spin–orbit coupling. The starts are the lowest form and the highest saddle of the lowest path for long-range travel that a search with elastic bands had found in r²SCAN, without strain and with an older build. That path keeps the vacancy within 4.5 Å of the guest. PBEsol relaxed the atoms to 0.005 eV/Å without strain, and to 0.01 at each strain of the series. The saddle, to twice those forces, came from a minimum-mode search on 2×2×2 k-points that tested its curvature and order once but not its ends, and was mostly followed by relaxations across that mode and our own Newton steps along it. r²SCAN and RPBE each moved the atoms again, without strain. Each method has its own lattice and elastic constants, and its cutoff's middle is 390 eV in PBEsol, 450 eV in r²SCAN and 390 eV in RPBE. Each relaxed cell was searched for lower electronic states of that symmetry. A strained one starts from the unstrained structure and magnetic order, so another form may come lower under strain. Dipoles come from the stress less the perfect supercell's, averaged over the defect's own symmetry.", "known_error": "This kind missed its check against measurements. The main methods missed five measured migration volumes, all small and four of them in metals, by 93% of their mean size on average, and one in its sign. PBEsol came within 15% on average of ten activation volumes of diffusion in Cu, Ag, Au and Al, but those are mostly the vacancy's formation. Five interstitials' anisotropies at rest in bcc metals came within 4% on average, though four were measured only as one range. No compound or saddle's anisotropy was checked. The k-mesh suits the barrier and the migration volume, in which its error mostly cancels, but is coarse for each state's own relaxation volume and dipole. ", "definitions": "Strain and stress are positive in tension. The conventional cell's a lies along x and its b in the plane of x and y, and tensors are listed as xx, yy, zz, yz, xz and xy. The elastic dipole is minus the formation energy's slope in the strain, with the atoms' chemical potentials fixed. The relaxation volume is that energy's slope in the pressure, where 1 Å³ is 6.24 meV/GPa. It's the crystal's change of volume at a fixed number of sites. An atom's listed neighbours are only its nearest, and may leave out bonds that are over about a tenth longer. So these volumes and the series leave out the new site that a vacancy's atom may take elsewhere, which its formation volume and enthalpy would include. The barrier is the saddle's energy over the lowest form's, which needn't lie beside it, and leaves out the defect's formation. The migration dipole is the saddle's less the mean over the lowest form's orientations, and a positive migration volume means that pressure raises the barrier. Under biaxial strain the crystal is a film on the named plane with a free face, and under uniaxial stress a bar along the named direction with free sides, both by linear elasticity. Slopes are for the printed orientation under each equivalent plane or direction. The series takes at each sign the one that lowers the energy most, as if the defect could turn, and does so for the form and the saddle separately, so it gives the easiest copy of this hop, which needn't be enough for long-range travel. The barrier's slopes hold only while a strain splits the lowest form's orientations by less than kT.", "notes": [], "host_crystal": {"space_group": "Im-3m", "a_b_c_Å": {"PBEsol": [3.13, 3.13, 3.13], "r²SCAN": [3.151, 3.151, 3.151], "RPBE": [3.175, 3.175, 3.175]}, "volume_per_atom_Å3": {"PBEsol": 15.33, "r²SCAN": 15.64, "RPBE": 16.0}, "bulk_modulus_GPa": {"PBEsol": 280, "r²SCAN": 272, "RPBE": 249}, "elastic_constants_in_PBEsol_GPa": {"C11": 498, "C12": 171, "C44": 106}}, "lowest_form": {"structure_in_PBEsol": {"point_group_within_0.04_Å": "3m", "in_words": "One Ag has 10 Mo at 2.71 to 2.99 Å, and lies 0.28 Å from a site of Mo, which in the perfect crystal has 8 neighbours at a mean 2.71 Å. A site of Mo, which in the perfect crystal has 8 neighbours at a mean 2.71 Å, is empty, with 1 Ag at 2.44 Å and 7 Mo at 2.67 to 2.69 Å from its middle.", "nearest_atoms_Å": ["Ag -0.70 -0.70 0.70", "Mo 2.23 -0.84 0.84", "Mo -0.84 2.23 0.84", "Mo -0.84 -0.84 -2.23", "Mo 2.25 2.25 -2.25", "Mo 2.25 -0.86 -2.25", "Mo 2.25 2.25 0.86", "Mo -0.86 2.25 -2.25", "Mo -2.48 0.75 -0.75", "Mo 0.75 0.75 2.48", "Mo 0.75 -2.48 -0.75", "Mo -2.43 -2.43 -0.72", "Mo 0.72 -2.43 2.43", "Mo -2.43 0.72 2.43", "Mo -2.43 -2.43 2.43"]}, "Bader_charges_and_volumes_in_PBEsol": "Ag -0.56 e and 17.5 Å³", "elastic_dipole_eV": {"PBEsol": [-9.1, -9.1, -9.1, 1.4, 1.4, -1.4], "r²SCAN": [-8.1, -8.1, -8.1, 1.3, 1.3, -1.3], "RPBE": [-6.7, -6.7, -6.7, 1.4, 1.4, -1.4]}, "relaxation_volume_Å3": {"PBEsol": -5.2, "r²SCAN": -4.8, "RPBE": -4.3}}, "saddle": {"structure_in_PBEsol": {"point_group_within_0.04_Å": "m", "in_words": "One Ag has 11 Mo at 2.71 to 3.00 Å, and lies 0.25 Å from a site of Mo, which in the perfect crystal has 8 neighbours at a mean 2.71 Å. A site of Mo, which in the perfect crystal has 8 neighbours at a mean 2.71 Å, is empty, with 1 Mo at 1.73 Å and 7 Mo at 2.64 to 2.73 Å from its middle. The host's other largest moves are Mo by 0.99 Å.", "nearest_atoms_Å": ["Ag -1.49 -1.49 -0.07", "Mo 0.49 0.49 -0.93", "Mo 3.01 3.01 -1.47", "Mo 3.02 -0.06 1.60", "Mo -0.06 3.02 1.60", "Mo 3.05 3.05 1.63", "Mo -3.25 -0.03 -1.52", "Mo -0.05 -0.05 1.71", "Mo -0.03 -3.25 -1.52", "Mo 3.06 -0.09 -1.51", "Mo -0.09 3.06 -1.51", "Mo -3.21 -3.21 -1.50", "Mo -0.06 -3.23 1.66", "Mo -3.23 -0.06 1.66", "Mo -1.61 -1.61 -3.00", "Mo -3.20 -3.20 1.64", "Mo 1.50 -1.70 0.10", "Mo -1.70 1.50 0.10"]}, "Bader_charges_and_volumes_in_PBEsol": "Ag -0.59 e and 16.7 Å³", "elastic_dipole_eV": {"PBEsol": [-8.4, -8.4, -9.5, -1.2, -1.2, -3.3], "r²SCAN": [-7.1, -7.1, -8.1, -1.2, -1.2, -3.2], "RPBE": [-5.7, -5.7, -6.7, -1.1, -1.1, -2.9]}, "relaxation_volume_Å3": {"PBEsol": -5.0, "r²SCAN": -4.4, "RPBE": -3.9}}, "hop": {"largest_moves_between_its_ends": "Mo by (-1.5, -1.5, -1.6) Å", "barrier_eV": {"PBEsol": 1.34, "r²SCAN": 1.45, "RPBE": 1.29}, "migration_dipole_eV": {"PBEsol": [0.8, 0.8, -0.4, -1.2, -1.2, -3.3], "r²SCAN": [1.0, 1.0, 0.0, -1.2, -1.2, -3.2], "RPBE": [1.0, 1.0, 0.0, -1.1, -1.1, -2.9]}, "migration_volume_Å3": {"PBEsol": 0.2, "r²SCAN": 0.4, "RPBE": 0.4}, "slopes_of_the_barrier": {"meV_per_%_of_biaxial_strain": {"(1 1 0)": {"PBEsol": -59, "r²SCAN": -61, "RPBE": -56}, "(1 -1 0)": {"PBEsol": 65, "r²SCAN": 59, "RPBE": 54}, "(1 0 -1), (0 1 -1)": {"PBEsol": 16, "r²SCAN": 12, "RPBE": 9}, "(1 0 1), (0 1 1)": {"PBEsol": -31, "r²SCAN": -32, "RPBE": -32}}, "meV_per_%_of_strain_under_uniaxial_stress": {"[1 0 0], [0 1 0]": {"PBEsol": -7, "r²SCAN": -7, "RPBE": -8}, "[0 0 1]": {"PBEsol": 8, "r²SCAN": 5, "RPBE": 5}}}, "classical_rates_with_an_assumed_prefactor_of_1e13_per_s": {"at_400_°C": {"log10_of_hops_per_s": {"PBEsol": 3.0, "r²SCAN": 2.2, "RPBE": 3.4}, "factor_at_1_GPa_of_pressure": {"PBEsol": 0.98, "r²SCAN": 0.96, "RPBE": 0.95}, "range_of_the_methods_in_decades": 1.2}}}, "agreement_of_the_methods": "Each of the defect's volumes and slopes has 3 methods. Of the 6 that aren't close to zero, they agree on every sign, and their range is a median 17% of the largest size.", "series_in_PBEsol": {"hydrostatic_pressure": {"volume_change_%": [-1.5, 0.0, 1.5], "pressure_GPa": [4.34, 0.0, -4.06], "lowest_form": {"mean_distance_from_Ag_to_its_10_nearest_Mo_Å": [2.824, 2.842, 2.86], "mean_distance_from_an_empty_site_of_Mo_to_its_neighbours_Å": [2.631, 2.649, 2.668]}, "saddle": {"mean_distance_from_Ag_to_its_11_nearest_Mo_Å": [2.845, 2.861, 2.878], "mean_distance_from_an_empty_site_of_Mo_to_its_neighbours_Å": [2.555, 2.572, 2.588]}, "barrier_eV": [1.34, 1.335, 1.329]}, "biaxial_strain_on_(1 1 0)_unless_another_is_named": {"strain_%": [-2.0, -1.0, 0.0, 1.0, 2.0], "stress_GPa": [-10.17, -4.84, 0.0, 4.36, 8.28], "volume_change_per_unit_strain": 1.09, "lowest_form": {"plane": ["(1 -1 0)", "(1 -1 0)", null, "(1 1 0)", "(1 1 0)"], "mean_distance_from_Ag_to_its_10_nearest_Mo_Å": [2.82, 2.831, 2.842, 2.857, 2.872], "mean_distance_from_an_empty_site_of_Mo_to_its_neighbours_Å": [2.621, 2.635, 2.649, 2.662, 2.673]}, "saddle": {"plane": ["(1 -1 0)", "(1 -1 0)", null, "(1 1 0)", "(1 1 0)"], "mean_distance_from_Ag_to_its_11_nearest_Mo_Å": [2.838, 2.85, 2.861, 2.873, 2.883], "mean_distance_from_an_empty_site_of_Mo_to_its_neighbours_Å": [2.55, 2.56, 2.572, 2.584, 2.601]}, "barrier_eV": [1.231, 1.29, 1.335, 1.298, 1.256]}, "uniaxial_stress_along_[1 0 0]_unless_another_is_named": {"strain_%": [-1.0, 0.0, 1.0], "stress_GPa": [-4.2, 0.0, 4.0], "volume_change_per_unit_strain": 0.49, "lowest_form": {"mean_distance_from_Ag_to_its_10_nearest_Mo_Å": [2.836, 2.842, 2.848], "mean_distance_from_an_empty_site_of_Mo_to_its_neighbours_Å": [2.644, 2.649, 2.655]}, "saddle": {"direction": ["[0 0 1]", null, "[1 0 0]"], "mean_distance_from_Ag_to_its_11_nearest_Mo_Å": [2.856, 2.861, 2.867], "mean_distance_from_an_empty_site_of_Mo_to_its_neighbours_Å": [2.566, 2.572, 2.576]}, "barrier_eV": [1.32, 1.335, 1.322]}}, "run_times": ["PBEsol relaxation and search for lower states of the perfect supercell, in the DFT code (128 atoms): 115 s on 32 vCPUs (AMD EPYC).", "PBEsol relaxation and search for lower states, in the DFT code (127 atoms): 1,017 s on 32 vCPUs (AMD EPYC).", "PBEsol relaxations and searches for lower states under strain of the perfect supercell, in the DFT code, 5 runs (128 atoms): 146 to 1,206 s each on 32 vCPUs (AMD EPYC).", "PBEsol relaxations and searches for lower states under strain, in the DFT code, 3 runs (127 atoms): 1,271 to 3,641 s each on 32 vCPUs (AMD EPYC, Intel Xeon).", "PBEsol saddle search, in the DFT code (127 atoms): 1,114 s on 32 vCPUs (AMD EPYC).", "PBEsol saddle search and search for lower states, in the DFT code (127 atoms): 1,788 s on 32 vCPUs (AMD EPYC).", "PBEsol saddle searches and searches for lower states under strain, in the DFT code, 3 runs (127 atoms): 2,059 to 7,612 s each on 32 vCPUs (AMD EPYC, Intel Xeon).", "PBEsol saddle searches and searches for lower states under strain, in the DFT code, in which at least one calculation stopped for want of memory (127 atoms): 2,469 s on 32 vCPUs (Intel Xeon).", "r²SCAN relaxation and search for lower states of the perfect supercell, in the DFT code (128 atoms): 70 s on 32 vCPUs (AMD EPYC).", "r²SCAN relaxation and search for lower states, in the DFT code (127 atoms): 716 s on 32 vCPUs (Intel Xeon).", "r²SCAN saddle search and search for lower states, in the DFT code (127 atoms): 1,693 s on 32 vCPUs (Intel Xeon).", "RPBE relaxation and search for lower states of the perfect supercell, in the DFT code (128 atoms): 49 s on 32 vCPUs (AMD EPYC).", "RPBE relaxation and search for lower states, in the DFT code (127 atoms): 868 s on 32 vCPUs (Intel Xeon).", "RPBE saddle search and search for lower states, in the DFT code (127 atoms): 644 s on 32 vCPUs (Intel Xeon)."]}